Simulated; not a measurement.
{"formula": "VMnIr6", "space_group": "P4/mmm", "property": "Bader charges", "method": {"name": "r²SCAN, with Bader's analysis of the density", "program": "our DFT code", "known_error": "In our tests on over 100 crystals, our DFT code's and VASP's mean charges of an element differed by 0.01 e in the median, and by about 0.3 e at most, in perchlorates, where our DFT code's match a calculation with all the electrons."}, "notes": ["A Bader charge is not an oxidation state: in a salt it's usually smaller, and in an alloy it also counts how the atoms share the space.", "Our own script averages the atoms' charges, and gives any maximum of the density on a bond between two like atoms of a non-metal or metalloid to those atoms.", "Electrons between the atoms, as in an electride, count as an atom's unless the density has a maximum there.", "The values leave out spin–orbit coupling.", "The remaining notes are on the crystal's structure and ground state.", "r²SCAN can give a metal moments that are too large, or that the real one lacks, and can choose the wrong order."], "values": {"mean_charges_e": {"V": 1.41, "Mn": 1.03, "Ir": -0.41}, "mean_basin_volumes_Å3": {"V": 8.4, "Mn": 9.0, "Ir": 15.6}}, "structure": {"cell": {"a": 5.398, "c": 3.811}, "sites": [["V", "1a", 0, 0, 0], ["Mn", "1c", 0.5, 0.5, 0], ["Ir", "2f", 0, 0.5, 0], ["Ir", "4k", 0.2471, 0.2471, 0.5]], "relaxed_in": "r²SCAN", "starting_structure": "a calculated one from the Alexandria database"}, "ground_state": {"method": "r²SCAN", "program": "our DFT code", "energy_above_hull_meV_per_atom": 9, "magnetic_order": "ferromagnetic"}, "run_times": {"this_property": ["Our DFT code, r²SCAN single point with Bader charges (8 atoms, 896 k-points, spin-polarised): 64 s on 4 vCPUs (AMD EPYC)."]}}